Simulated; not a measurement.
{"formula": "TbRh2Ge2", "space_group": "I4/mmm", "property": "Raman spectrum", "method": {"name": "harmonic modes at Γ, from force constants by perturbation theory in r²SCAN", "program": "Our DFT code, with our own scripts for the modes and their symmetries", "known_error": "In our tests on 8 metals, half of 23 measured Raman lines were met within 2.1%, but three were 13 to 15% off."}, "notes": ["Only a few kinds of bond are examined in naming a mode's motion, so it may also stretch others.", "The lines' areas aren't calculated.", "The k-points can move a metal's low modes far: in our tests a denser mesh raised one by half in one metal, and made a large imaginary one real in another.", "Our tests of these vibrations against measurement had no crystal with a partly filled 4f shell in the core.", "The remaining notes are on the crystal's structure and ground state.", "Tb is calculated as trivalent, with its 4f electrons held in the core, so their moment and levels are left out. Its PAW file is pslibrary's, regenerated with an added f projector that was set by agreement with VASP."], "caution": "Some of these results are doubtful; see the notes after them.", "values": {"lines_allowed_by_symmetry": 4, "strongest_line_cm-1": null, "strongest_line_percent_of_area": null, "strongest_line_efficiency_1e-9_per_cm_per_sr": null, "total_efficiency_1e-9_per_cm_per_sr": null, "lines": [{"frequency_cm-1": 134, "symmetry": "B1g", "kinetic_energy_and_motion": "Rh 100%"}, {"frequency_cm-1": 148, "symmetry": "Eg", "kinetic_energy_and_motion": "Ge 65%, Rh 35%"}, {"frequency_cm-1": 264, "symmetry": "Eg", "kinetic_energy_and_motion": "Rh 65%, Ge 35%; stretches Rh–Ge"}, {"frequency_cm-1": 270, "symmetry": "A1g", "kinetic_energy_and_motion": "Ge 100%; stretches Ge–Ge and Rh–Ge"}], "optical_modes_by_where_symmetry_allows_them": {"Raman": "A1g + B1g + 2Eg", "infrared": "2A2u + 2Eu"}}, "structure": {"cell": {"a": 4.109, "c": 10.305}, "sites": [["Tb", "2a", 0, 0, 0], ["Rh", "4d", 0, 0.5, 0.25], ["Ge", "4e", 0, 0, 0.3779]], "relaxed_in": "r²SCAN", "starting_structure": "a measured one from the Crystallography Open Database"}, "ground_state": {"method": "r²SCAN", "program": "our DFT code", "energy_above_hull_meV_per_atom": 0, "magnetic_order_without_4f_moments": "none"}, "notes_on_the_results": {"notes": ["In r²SCAN the crystal has no gap, so any laser would be in resonance.", "A separate calculation of its harmonic spectrum, by frozen waves, found no imaginary mode at its own wavevectors.", "The remaining notes are on the crystal's structure and ground state.", "Learned potentials relaxed some other structures of this formula and put them higher, and DFT didn't calculate them, so one may still be lower."]}, "run_times": {"this_property": ["Our DFT code, r²SCAN DFPT Γ-point phonons with their ground state (5 atoms, 972 k-points): 3.6 min on 16 vCPUs (Intel Xeon)."]}}